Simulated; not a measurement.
{"formula": "La2MgVO6", "space_group": "P2_1/c", "property": "altermagnetism and spin splitting", "method": {"name": "r²SCAN+U (U = 1 eV on V)", "program": "dft", "known_error": "Its classing of a given order agreed with a second analysis for all 137 antiferromagnets in our tests, so it is as sure as the calculated order and structure."}, "notes": ["In the calculated order, spins are opposed in half of the V–V pairs at 5.51 Å and in all at 5.57 Å. The real crystal's pattern can be another.", "The remaining notes are on the crystal's structure and ground state.", "r²SCAN+U can choose the wrong magnetic order, or give one to a crystal that really has none.", "A U can give moments to a compound with one d electron that really has none, as it does the metal SrVO₃, and VO₂, whose ions really pair."], "values": {"is_altermagnet": false, "largest_spin_moment_within_a_sphere_μB": 0.77, "best_other_order_less_best_altermagnet_meV_per_magnetic_atom": -2.5}, "structure": {"cell": {"a": 5.573, "b": 5.597, "c": 9.496, "beta": 125.87}, "sites": [["La", "4e", 0.2402, 0.0293, 0.7498], ["Mg", "2a", 0, 0, 0], ["V", "2d", 0.5, 0, 0.5], ["O", "4e", 0.1859, 0.214, 0.4606], ["O", "4e", 0.2448, 0.7242, 0.4586], ["O", "4e", 0.3351, 0.0117, 0.2626]], "relaxed_in": "r²SCAN+U (U = 1 eV on V)", "starting_structure": "a calculated one from the Alexandria database"}, "ground_state": {"method": "r²SCAN+U", "program": "dft", "energy_above_hull_meV_per_atom": 0, "magnetic_order": "antiferromagnetic"}, "notes_on_the_results": {"notes": ["It isn't an altermagnet, since a translation takes one spin's atoms to the other's, which makes the two spins' bands the same at every k-point. Of the orders that were searched, the best altermagnet lies 2.5 meV per V higher. That compares the best order of each sort on the structure and k-points of the search's rougher runs, and so leaves out what each gains by relaxing."]}}